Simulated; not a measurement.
{"formula": "Ba4Mn2S4I5", "space_group": "C2", "property": "relaxed structure and formation energy", "method": {"name": "r²SCAN+rVV10", "program": "dft", "known_error": "On compounds with a large volume per atom in our tests, it missed measured formation enthalpies by 0.06 eV per atom and volumes by 1.7% on average. Its competing phases and elements may have used any of our builds. Put on one zero, their energies agreed within 0.13 meV per atom in nine of ten, but about one magnetic run in fifty ended in another state."}, "notes": ["A learned potential took the relaxation's first steps, and DFT finished it. No distortion of lower symmetry was looked for, except any that an order of spins or orbitals brings, so the crystal may be unstable against one.", "The values with spin–orbit coupling rest on a further run, with no atom moved and the spins started along c. All the others leave it out.", "The hull is built from a list of measured and predicted phases of these elements, in the same method. Most of those were relaxed by a learned potential and then loosely by DFT, which in a few left the potential's cell as it was.", "In our tests the cohesive energies of 22 transition metals missed by 0.4 eV per atom on average, and a compound carries its elements' errors in proportion.", "A label such as Ba1 counts that element's sites, in the structure's order.", "Our list of phases has no other structure of this formula, so none was compared.", "Without a U, the gap in r²SCAN+rVV10 of a compound with moments on an open d shell can be several times too narrow.", "r²SCAN+rVV10 can choose the wrong magnetic order, or give one to a crystal that really has none."], "caution": "Some of these results are doubtful; see the notes after them.", "structure": {"cell": {"a": 19.383, "b": 5.239, "c": 13.589, "beta": 134.46}, "sites": [["Ba", "4c", 0.0622, 0, 0.3098], ["Ba", "4c", 0.2472, 0.0071, 0.8092], ["Mn", "2a", 0, 0.2496, 0], ["Mn", "2a", 0, 0.7487, 0], ["S", "4c", 0.0918, 0.489, 0.191], ["S", "4c", 0.1068, 0.009, 0.0253], ["I", "2b", 0, 0.0052, 0.5], ["I", "4c", 0.1288, 0.5109, 0.8331], ["I", "4c", 0.1994, 0.4982, 0.5666]], "relaxed_in": "r²SCAN+rVV10", "before_relaxation": {"source": "a calculated one, made by putting other elements into a structure from the Materials Project or the Crystallography Open Database and relaxing it with the learned potential PET-OMat", "space_group": "I4/m", "cell": {"a": 14.035, "c": 5.068}, "sites": [["Ba", "8h", 0.0575, 0.2495, 0], ["Mn", "4d", 0, 0.5, 0.25], ["S", "8h", 0.0982, 0.5837, 0], ["I", "2a", 0, 0, 0], ["I", "8h", 0.295, 0.3668, 0]]}}, "values": {"formation_energy_eV_per_atom": -1.842, "energy_above_hull_meV_per_atom": 19, "cohesive_energy_eV_per_atom": 4.2, "band_gap_eV": 0.39, "gap_is_direct": false, "least_direct_gap_eV": 0.49, "density_g_per_cm3": 4.79, "volume_Å3_per_atom": 32.83, "magnetic_order": "ferrimagnetic", "kind_of_order_is_decided_in_this_method": false, "net_moment_μB_per_formula_unit": 1.0, "formation_energy_with_spin_orbit_eV_per_atom": -1.834, "band_gap_with_spin_orbit_eV": 0.36, "dimensions_of_bonding": 3, "is_polar": true, "nearest_neighbours_Å": {"Mn–S": 2.24, "Ba–S": 3.12, "Ba–I": 3.52}, "neighbours": {"Ba1": "3 S (1 at 3.25, 1 at 3.29 and 1 at 3.38 Å), 6 I at 3.54 to 3.82 Å and 2 Mn at 3.71 Å", "Ba2": "3 S (1 at 3.12, 1 at 3.31 and 1 at 3.33 Å), 6 I at 3.52 to 3.82 Å and 2 Mn at 3.81 and 3.84 Å", "Mn1": "4 S at 2.24 Å and 2 Mn at 2.62 Å [MnS₄ tetrahedron, angles 104 to 113°]", "Mn2": "4 S at 2.30 Å and 2 Mn at 2.62 Å [MnS₄ tetrahedron, angles 106 to 115°]", "S1 and S2": "2 Mn at 2.24 to 2.30 Å (70 to 71° apart) and 3 Ba at 3.12 to 3.38 Å", "I1": "4 Ba (2 at 3.52 and 2 at 3.54 Å)", "I2 and I3": "5 Ba at 3.61 to 3.82 Å"}, "lowest_mixture_of_other_formulas": [{"formula": "BaI2", "space_group": "Pnma", "share_of_atoms": 0.5, "formation_energy_eV_per_atom": -2.096, "structure_is_from": "the Materials Project"}, {"formula": "BaMnS2", "space_group": "Pnma", "share_of_atoms": 0.267, "formation_energy_eV_per_atom": -1.825, "structure_is_from": "the Materials Project"}, {"formula": "BaMnS3", "space_group": "Pnma", "share_of_atoms": 0.167, "formation_energy_eV_per_atom": -1.518, "structure_is_from": "OQMD"}, {"formula": "MnS", "space_group": "F-43m", "share_of_atoms": 0.067, "formation_energy_eV_per_atom": -1.103, "structure_is_from": "the Materials Project"}], "energy_above_that_mixture_meV_per_atom": 19}, "notes_on_the_results": {"notes": ["The crystal's relaxation began in space group I4/m with 15 atoms in the primitive cell, and didn't keep that symmetry.", "Through its 3 S and 6 I, each Ba shares faces with 4 Ba, edges with 6 Ba and 2 Mn, and corners with 5 Ba and 2 Mn. Through its 4 S, each Mn shares edges with 4 Ba and 2 Mn, and corners with 4 Ba.", "The formation energy is relative to bcc Ba, antiferromagnetic δ-Mn (lower in r²SCAN+rVV10 than its usual form), orthorhombic S₈ and solid I₂.", "The MnS in the mixture lies 13 meV per atom below its usual form, which is in space group Fm-3m (COD 9008675).", "The magnetic order is undecided, since the states that were compared may fill their orbitals differently.", "The starting structure's symmetry leaves electrons in a partly filled degenerate level, so strains that split it were tried too, and led to this state.", "The band gap is indirect, from Γ to a point near k = (0, 0.46, 0.5). Both edges of the gap belong to the minority spin. The least direct gap within one spin lies at a point near k = (0.49, 0, −0.52). Here k is in the reciprocal axes of the conventional cell.", "Spin–orbit coupling changes the gap by at most a third, and on average narrows the direct gaps by under a third of the least one, so the bands are taken not to be inverted by it."]}, "run_times": {"relaxation_and_ground_state": ["The learned potential PET-OMat, first guess at the structure, which DFT may not use (15 atoms): 6 s on 4 vCPUs (Intel Xeon).", "r²SCAN+rVV10 single point, 3 runs (15 atoms): from 15 s (81 k-points, light settings) to 40 s (24 k-points, spin-polarised) on 4 vCPUs (Intel Xeon), summing to 72 s.", "r²SCAN+rVV10 single point, 34 runs (spin-polarised): from 9 s (15 atoms, 96 k-points, light settings) to 81 s (30 atoms, 48 k-points, light settings) on 16 vCPUs, summing to 14 min.", "r²SCAN+rVV10 relaxation, 7 runs (spin-polarised): from 22 s (15 atoms, 81 k-points, 2 steps) to 3.1 min (30 atoms, 40 k-points, 10 steps) on 16 vCPUs (Intel Xeon), summing to 7.5 min.", "r²SCAN+rVV10 relaxation (15 atoms, 81 k-points, spin-polarised, 16 steps): 39 min on 4 vCPUs (Intel Xeon).", "r²SCAN+rVV10 single point, 16 runs (spin-polarised): from 32 s (15 atoms, 24 k-points, light settings) to 6.9 min (15 atoms, 180 k-points) on 4 vCPUs (Intel Xeon), summing to 31 min.", "r²SCAN+rVV10 single point (30 atoms, 48 k-points, spin-polarised): 68 s on 16 vCPUs (Intel Xeon).", "r²SCAN+rVV10 relaxation, 6 runs (15 atoms, spin-polarised): from 56 s (81 k-points, 6 steps) to 9.1 min (48 k-points, 6 steps) on 4 vCPUs (Intel Xeon), summing to 25 min.", "r²SCAN+rVV10 relaxation, 2 runs (spin-polarised): 74 s (15 atoms, 81 k-points, 3 steps) and 6.0 min (30 atoms, 18 k-points, 12 steps) on 16 vCPUs (Intel Xeon).", "r²SCAN+rVV10 single point with band energies (15 atoms, 81 k-points, bands at 108 k-points, spin-polarised): 3.4 min on 16 vCPUs (Intel Xeon).", "r²SCAN+rVV10 single point with band energies, 2 runs (15 atoms, spin-polarised): 4.7 min (24 k-points, bands at 17 k-points) and 7.8 min (81 k-points, bands at 24 k-points) on 4 vCPUs (Intel Xeon).", "r²SCAN+rVV10+SOC single point with band energies (15 atoms, 24 k-points, bands at 17 k-points): 24 min on 4 vCPUs (Intel Xeon).", "r²SCAN+rVV10+SOC single point with band energies (15 atoms, 24 k-points, with a search for the band edges over many further k-points): 67 min on 16 vCPUs (Intel Xeon).", "Together these used 36 vCPU-hours."]}}